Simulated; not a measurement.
{"formula": "Ca2Pd9Sn3", "space_group": "Cmcm", "property": "electric field gradients and quadrupole couplings", "method": {"name": "r²SCAN", "program": "our DFT code", "known_error": "In our tests on 74 crystals, 83 quadrupole couplings of various elements lay typically 10% from the measured ones, and within 25% four times in five, though small ones can be far off."}, "notes": ["The gradients are for atoms at rest. Vzz is the tensor's principal value of largest size. A coupling is the size of eQVzz/h, for the isotope's tabulated quadrupole moment Q (Stone, IAEA, INDC(NDS)-0833, 2021). A site's number counts its element's sites in the structure's order.", "Spin–orbit coupling is left out, which can move the gradients at and beside Sn. In our tests it moved some heavy elements' by next to nothing, and Bi's in Bi₂Se₃ by over half."], "caution": "Some of these results are doubtful; see the notes after them.", "structure": {"cell": {"a": 13.865, "b": 8.005, "c": 9.252}, "sites": [["Ca", "8g", 0.1569, 0.1738, 0.25], ["Pd", "4c", 0, 0.8573, 0.25], ["Pd", "8f", 0, 0.3343, 0.0364], ["Pd", "8g", 0.0971, 0.552, 0.25], ["Pd", "16h", 0.1666, 0.1711, 0.5816], ["Sn", "4a", 0, 0, 0], ["Sn", "8e", 0.3211, 0, 0]], "relaxed_in": "r²SCAN", "starting_structure": "a guess, made by putting other elements into another crystal's structure, and relaxing or resizing it with learned potentials"}, "values": {"sites": {"Ca": {"Vzz_1e21_V_per_m2": 1.22, "asymmetry": 0.96, "Vzz_axis": "along a", "isotope": "43Ca", "quadrupole_coupling_size_MHz": 1.2, "highest_NQR_line_MHz": 0.232}, "Pd1": {"Vzz_1e21_V_per_m2": -3.11, "asymmetry": 0.91, "isotope": "105Pd", "quadrupole_coupling_size_MHz": 49.6, "highest_NQR_line_MHz": 13.3}, "Pd2": {"Vzz_1e21_V_per_m2": -3.98, "asymmetry": 0.73, "isotope": "105Pd", "quadrupole_coupling_size_MHz": 63.5, "highest_NQR_line_MHz": 17.6}, "Pd3": {"Vzz_1e21_V_per_m2": 3.16, "asymmetry": 0.92, "isotope": "105Pd", "quadrupole_coupling_size_MHz": 50.4, "highest_NQR_line_MHz": 13.5}, "Pd4": {"Vzz_1e21_V_per_m2": -4.96, "asymmetry": 0.45, "isotope": "105Pd", "quadrupole_coupling_size_MHz": 79.2, "highest_NQR_line_MHz": 22.9}, "Sn1": {"Vzz_1e21_V_per_m2": -13.0, "asymmetry": 0.4}, "Sn2": {"Vzz_1e21_V_per_m2": -3.63, "asymmetry": 0.96}}}, "ground_state": {"method": "r²SCAN", "program": "our DFT code", "energy_above_hull_meV_per_atom": 0, "magnetic_order": "none"}, "notes_on_the_results": {"notes": ["The gradient at Pd1, Pd2, Pd3 and Pd4 is what is left of large parts that cancel. In our repeats of gradients over 0.3 × 10²¹ V/m² that passed our other checks, our DFT code's and VASP's sizes differed by over a quarter at 3 of 36 sites of Pd and 12 of 55 of Pt.", "At Pd1, Pd2, Pd3, Pd4, Sn1 and Sn2, a coarser mesh of k-points may change the gradient by up to a quarter, or by 0.04 × 10²¹ V/m² where it is small.", "Where the asymmetry is near 1, Vzz's sign and axis say little."]}, "run_times": {"this_property": ["Our DFT code, r²SCAN single point with electric field gradients, 2 runs (28 atoms): 34 s (90 k-points) and 65 s (192 k-points) on 16 vCPUs (Intel Xeon)."]}}